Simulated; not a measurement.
{"formula": "CsCuHfTe2S", "space_group": "Cmcm", "property": "electric field gradients and quadrupole couplings", "method": {"name": "r²SCAN+rVV10", "program": "dft", "known_error": "In our tests on 74 crystals, 83 quadrupole couplings of various elements lay typically 10% from the measured ones, and within 25% four times in five, though small ones can be far off."}, "notes": ["The gradients are for atoms at rest. Vzz is the tensor's principal value of largest size. A coupling is the size of eQVzz/h, for the isotope's tabulated quadrupole moment Q (Stone, IAEA, INDC(NDS)-0833, 2021).", "Spin–orbit coupling is left out, which can move the gradients at and beside Hf and Te. In our tests it moved some heavy elements' by next to nothing, and Bi's in Bi₂Se₃ by over half.", "The remaining notes are on the crystal's structure and ground state.", "r²SCAN+rVV10 puts Cu's and Ag's filled d levels too high, so such a compound's gap is typically 0.6 to 1.1 eV too narrow, and can close."], "caution": "Some of these results are doubtful; see the notes after them.", "values": {"sites": {"Cs": {"Vzz_1e21_V_per_m2": 9.45, "asymmetry": 0.07, "isotope": "133Cs", "quadrupole_coupling_size_MHz": 0.784, "highest_NQR_line_MHz": 0.168}, "Cu": {"Vzz_1e21_V_per_m2": 3.12, "asymmetry": 0.7, "Vzz_axis": "along c", "isotope": "63Cu", "quadrupole_coupling_size_MHz": 16.6, "highest_NQR_line_MHz": 8.94}, "Hf": {"Vzz_1e21_V_per_m2": -6.2, "asymmetry": 0.03, "isotope": "177Hf", "quadrupole_coupling_size_MHz": 505, "highest_NQR_line_MHz": 108}, "Te": {"Vzz_1e21_V_per_m2": 6.8, "asymmetry": 0.99}, "S": {"Vzz_1e21_V_per_m2": -3.65, "asymmetry": 0.57, "isotope": "33S", "quadrupole_coupling_size_MHz": 6.13, "highest_NQR_line_MHz": 3.23}}}, "structure": {"cell": {"a": 4.006, "b": 16.653, "c": 10.172}, "sites": [["Cs", "4c", 0, 0.27, 0.25], ["Cu", "4c", 0, 0.5258, 0.25], ["Hf", "4a", 0, 0, 0], ["Te", "8f", 0, 0.3797, 0.5503], ["S", "4c", 0, 0.9543, 0.25]], "relaxed_in": "r²SCAN+rVV10", "starting_structure": "a calculated one from the Open Quantum Materials Database"}, "ground_state": {"method": "r²SCAN+rVV10", "program": "dft", "energy_above_hull_meV_per_atom": 32, "magnetic_order": "none"}, "notes_on_the_results": {"notes": ["By Löwdin's projections, Cu's d orbitals hold 9.76 electrons, and dxy + dx²−y² − (dxz + dyz)/2 − dz² is +0.04, with z along the axis of Vzz. These counts move charge from anions to cations, so they compare only between sites with like neighbours, and to about 0.03 electron. A positive imbalance makes Vzz more positive, but uneven p orbitals, which aren't counted, often outweigh it.", "Where the asymmetry is near 1, Vzz's sign and axis say little."]}, "run_times": {"this_property": ["r²SCAN+rVV10 single point with electric field gradients (12 atoms, 120 k-points): 38 s on 4 vCPUs (Intel Xeon).", "r²SCAN+rVV10 single point (12 atoms, 120 k-points): 63 s on 4 vCPUs (Intel Xeon).", "Together these used 6.7 vCPU-minutes."]}}